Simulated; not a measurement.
{"formula": "Sr2PrSbO6", "space_group": "P2_1/c", "property": "relaxed structure and formation energy", "method": {"name": "r²SCAN", "program": "our DFT code", "known_error": "On compounds of trivalent lanthanides with 4f in the core in our tests, it missed measured volumes by 1.5% and five formation enthalpies by 0.1 eV per atom on average. Its competing phases and elements may have used any of our builds. Put on one zero, their energies agreed within 0.13 meV per atom in nine of ten, but about one magnetic run in fifty ended in another state."}, "notes": ["A learned potential took the relaxation's first steps, and DFT finished it. No distortion of lower symmetry was looked for, except any that an order of spins or orbitals brings, so the crystal may be unstable against one.", "The values with spin–orbit coupling rest on a further run, with no atom moved. All the others leave it out.", "The hull is built from a list of measured and predicted phases of these elements, in the same method. Most of those were relaxed by a learned potential and then loosely by DFT, which in a few left the potential's cell as it was.", "A label such as O1 counts that element's sites, in the structure's order.", "Pr is calculated as trivalent, with its 4f electrons held in the core, so their moment and levels are left out. Its PAW file is pslibrary's, regenerated with an added f projector that was set by agreement with VASP.", "Holding 4f in the core leaves false steps in formation energy from one lanthanide to the next. In our tests against measurement, and relative to La₂O₃, the sesquioxides in plain r²SCAN are bound too weakly by 0.4 eV for each Pr, 0.25 for Nd and 0.1 for Sm, and too strongly by up to 0.1 for Tb to Er and 0.2 for Tm. Gd's and Lu's, with 4f in the valence, are 0.15 and 0.2 too weak on that scale. The steps are smaller in alloys. The energy above the hull mostly cancels these steps. A frozen 4f shell overstates the lanthanides' contraction. In our r²SCAN tests against measured cells, insulators' volumes were typically 2% too large with Pr or Nd and 1 to 2% too small with Dy to Tm, against 0.5% too large with Y, La or Lu. Pr's filled 4f level can really lie above the anions' bands, and narrow the gap greatly. Pr₂O₃'s measured optical gap is 3.9 eV (quoted by Boust et al., arXiv:2110.00400), while in our test HSE06 gave 5.3 with Pr's 4f shell frozen.", "The gap in r²SCAN is usually too narrow, unless a real 4f level lies inside it.", "Its values with spin–orbit coupling are our DFT code's without it, plus the changes that VASP finds in r²SCAN, since our DFT code can't add it with our PAW files that hold 4f electrons in the core."], "caution": "Some of these results are doubtful; see the notes after them.", "structure": {"cell": {"a": 5.898, "b": 6.03, "c": 10.241, "beta": 124.74}, "sites": [["Sr", "4e", 0.2617, 0.0432, 0.7498], ["Pr", "2a", 0, 0, 0], ["Sb", "2d", 0.5, 0, 0.5], ["O", "4e", 0.1801, 0.0342, 0.2731], ["O", "4e", 0.2746, 0.6869, 0.0462], ["O", "4e", 0.3721, 0.2283, 0.0536]], "relaxed_in": "r²SCAN", "before_relaxation": {"source": "a calculated one from the Open Quantum Materials Database", "space_group": "P2_1/c", "cell": {"a": 5.889, "b": 6.011, "c": 10.211, "beta": 124.73}, "sites": [["Sr", "4e", 0.2624, 0.0435, 0.7498], ["Pr", "2a", 0, 0, 0], ["Sb", "2d", 0.5, 0, 0.5], ["O", "4e", 0.175, 0.0354, 0.2718], ["O", "4e", 0.2746, 0.6891, 0.0475], ["O", "4e", 0.3723, 0.2267, 0.0557]]}}, "values": {"formation_energy_eV_per_atom": -2.821, "energy_above_hull_meV_per_atom": 0, "band_gap_eV": 4.42, "gap_is_direct": false, "least_direct_gap_eV": 4.57, "density_g_per_cm3": 5.93, "volume_Å3_per_atom": 14.96, "magnetic_order_without_4f_moments": "none", "formation_energy_with_spin_orbit_eV_per_atom": -2.815, "band_gap_with_spin_orbit_eV": 4.4, "least_direct_gap_with_spin_orbit_eV": 4.57, "dimensions_of_bonding": 3, "is_polar": false, "nearest_neighbours_Å": {"Sb–O": 1.99, "Pr–O": 2.35, "Sr–O": 2.52}, "neighbours": {"Sr": "8 O at 2.52 to 3.01 Å [2 more O at 3.46 to 3.54 Å]", "Pr": "6 O (2 at 2.35 and 4 at 2.37 Å) [PrO₆ octahedron, angles 87 to 93°]", "Sb": "6 O (2 at 1.99, 2 at 2.00 and 2 at 2.01 Å) [SbO₆ octahedron]", "O1": "1 Sb at 2.00 Å, 1 Pr at 2.37 Å and 2 Sr at 2.52 and 2.63 Å", "O2": "1 Sb at 1.99 Å, 1 Pr at 2.35 Å and 3 Sr (1 at 2.54, 1 at 2.82 and 1 at 3.00 Å)", "O3": "1 Sb at 2.01 Å, 1 Pr at 2.37 Å and 3 Sr (1 at 2.54, 1 at 2.80 and 1 at 3.01 Å)"}, "shortest_distances_of_other_pairs_Å": {"Sr–Pr": 3.47, "Sr–Sb": 3.47}, "lowest_mixture_of_other_formulas": [{"formula": "Sr6Sb2O11", "space_group": "P1", "share_of_atoms": 0.633, "formation_energy_eV_per_atom": -2.655, "structure_is_by_analogy": true}, {"formula": "Pr3SbO7", "space_group": "Cmcm", "share_of_atoms": 0.367, "formation_energy_eV_per_atom": -3.061, "structure_is_from": "the Materials Project"}], "energy_above_that_mixture_meV_per_atom": -17}, "measured": ["Measured on Sr2PrSbO6 (tetragonal): density 6.02 g/cm³."], "notes_on_the_results": {"notes": ["Through its 8 O, Sr shares faces with 1 Pr and 1 Sb, edges with 4 Sr, 2 Pr and 2 Sb, and corners with 6 Sr, 1 Pr and 1 Sb. Through its 6 O, Pr shares faces with 2 Sr, edges with 4 Sr, and corners with 2 Sr and 6 Sb. Through its 6 O, Sb shares faces with 2 Sr, edges with 4 Sr, and corners with 2 Sr and 6 Pr.", "The formation energy is relative to fcc Sr (ferromagnetic in r²SCAN, unlike the real metal; the moments lower that metal by about 8 meV per Sr atom), double hcp Pr, rhombohedral Sb and O₂ molecules.", "Learned potentials relaxed some other structures of this formula and put them higher, and DFT didn't calculate them, so one may still be lower. The nearest are in space groups Pn-3 and Fm-3m, and are estimated to lie about 35 and 95 meV per atom higher.", "The relaxed crystal is itself among the listed phases, one built by analogy with a form of Sr₂LaSbO₆.", "No moments survive from a start with parallel spins.", "The band gap is indirect, from the zone-boundary point k = (0, 0.5, 0.5) to Γ. The least direct gap lies at Γ. Here k is in the reciprocal axes of the conventional cell.", "In VASP's r²SCAN, the gap with spin–orbit coupling is 4.39 eV, against 4.41 eV without it."]}, "run_times": {"relaxation_and_ground_state": ["The learned potential PET-OMat, first guess at the structure, which DFT may not use (20 atoms): 13 s on 4 vCPUs (AMD EPYC).", "Our DFT code, r²SCAN single point (20 atoms, 36 k-points, spin-polarised): 14 s on 4 vCPUs (AMD EPYC).", "Our DFT code, r²SCAN single point (20 atoms, 140 k-points): 7 s on 16 vCPUs (AMD EPYC).", "Our DFT code, r²SCAN relaxation (20 atoms, 36 k-points, 5 steps): 10 s on 16 vCPUs (AMD EPYC).", "Our DFT code, r²SCAN single point with band energies, 2 runs (20 atoms, 36 k-points): 8 s (bands at 25 k-points) and 13 s (bands at 96 k-points) on 16 vCPUs (AMD EPYC)."]}}